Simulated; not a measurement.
{"step": "Al(N(CH3)2)3* + Ni(tmeda)Cl2* → Al(N(CH3)2)3Cl* + Ni(tmeda)Cl*", "abbreviations": {"tmeda": "tetramethylethylenediamine, C6H16N2"}, "face": "Ni₂Al₃(10-11)", "about": "Part of a network of reactions for the thermal atomic layer deposition of Ni2Al3 on itself. The slab was cut from the crystal at rev-vdW-DF2's lattice (a = 4.023, c = 4.895 Å), and is 8.5 Å thick, with its lowest 56% of atoms held and Al outermost. In rev-vdW-DF2 it had the lowest surface energy of 27 endings of 9 low-index faces that aren't polar, each in its smallest cell, at chemical potentials midway between those of the film's equilibria with its two neighbouring solids. In rev-vdW-DF2's tests of this slab with Cl, CO and an adatom, a finer k-mesh than the energies' moved an energy of adsorption by up to 0.01 eV (0.9%), a wider cell (where the site was the same) by 0.01 eV (0.9%), and more held layers by 0.04 eV (2.9%), where the percentages are of those energies' mean size.", "method": "Plane-wave PAW DFT in our DFT code. rev-vdW-DF2 made the structures and vibrations, from starts that learned potentials proposed, and r²SCAN+rVV10, optB88-vdW and RPBE are single points on those structures. optB88-vdW is close kin to rev-vdW-DF2, so their agreement shows little, and RPBE has no dispersion, so it binds large fragments too weakly. A star marks what is adsorbed. Each fragment is alone in its cell on a clean face, where a film that grows is crowded and rough. Energies are electronic, with no zero-point energy unless they say so. The slab is Al96Ni48, with its lowest 80 atoms held, in a cell of 1.93 nm² by 27.5 Å, with a dipole correction. Its k-mesh is 2×2 shifted for structures and 3×3 for energies, which are extrapolated from a Gaussian smearing of 0.2 eV. Each energy had a search for lower electronic states. rev-vdW-DF2's also tested for a magnet, and the other methods have spin only where it found one. Wavenumbers are with the slab held still, so by the reduced mass the stretch of a bond to one of its atoms is too low, by up to about half where that atom is much the lighter. Reactants and products are each at their lowest found, and apart, from runs that aren't among those timed here. For a metal complex that any cycle doses, a whole silane, H2, O2, O3 and N2O, that is only among the forms in which it lands from the gas. Atoms count as bonded within 1.22 times the sum of their covalent radii plus 0.1 Å, and hollows of different stacking aren't told apart.", "search": "The learned potential PET-MAD began 54 scans and 120 guesses with the bonds half made, and refined the lowest, which it also tried at 72 other places. Another learned potential climbed from 32 copies of the lowest tops. DFT tried 4 of the lowest paths, and a lower one may exist. Moves between sites and conformers are taken to be faster than the step. One calculator jumped between all these structures, which is the likely cause of any warning on its trajectory's energy. This is a second and harder search, whose top is given in place of the first one's.", "known_errors": ["Against 15 barriers of small molecules on Ru, Rh, Ir and NiAl, derived from measurements (three are those of functionals that match molecular beams, one of them RPBE), the mean absolute error was 0.41 eV (46% of the mean size) in rev-vdW-DF2, 0.50 (55%) in r²SCAN+rVV10, 0.35 (39%) in optB88-vdW and 0.16 (18%) in RPBE. On average rev-vdW-DF2 put the 7 from the gas 0.56 eV (77%) too low, the 5 splittings on the surface 0.29 eV (31%) too low and the 3 recombinations 0.28 eV (22%) too high. In rev-vdW-DF2, 29 differences between them of over 0.2 eV (0.87 on average) were 58% off, and 86% had the right sign. So rev-vdW-DF2 missed our pass mark (0.2 eV and 25%, with differences under 50% off and 85% right in sign). RPBE met it. Trends between faces are barely tested. No measured case had a halogen, a precursor or a large ligand, or was on Mo or a silicide.", "In all 26 whole reactions that were checked against tabulated enthalpies (of metal halides, carbonyls and RuO₄), all four methods put the way from the gaseous precursor to the film too far uphill, by a mean 1.6 to 1.9 eV a molecule (47% to 57% of the mean size). Their spread doesn't show this error, and how it's shared among the steps is unknown.", "A random 162 steps were searched again on PET-MAD alone, about three times as hard and from another seed. In rev-vdW-DF2 its top was over 0.1 eV lower (about 14% of a typical barrier) in 24, and that much higher in 11. Only 10 of the lower ones were converged saddles that lead to the products, and those were at most 0.5 eV lower.", "As a test of the program alone, VASP made r²SCAN+rVV10 single points on the same structures for 1099 steps of smaller fragments without spin. Its barriers differed from our DFT code's by a mean 0.004 eV (0.6% of their mean size), and by at most 0.03."], "outcome": "The top is a saddle that was converged on DFT's forces, with a negative curvature along its mode. DFT relaxations from its two sides gave the structures before and after it. Those could stop at 0.05 eV/Å, so either may be a shelf and no true minimum.", "top_above_the_reactants_eV": {"rev-vdW-DF2": 1.9, "r²SCAN+rVV10": 2.07, "optB88-vdW": 1.88, "RPBE": 1.88, "range": "0.19 eV, 10% of their mean size (0.19 eV without RPBE)"}, "reaction_energy_eV": {"rev-vdW-DF2": -0.25, "r²SCAN+rVV10": -0.35, "optB88-vdW": -0.22, "RPBE": 0.03, "range": "0.38 eV, 179% of their mean size (0.13 eV without RPBE)", "signs": "too near zero to tell"}, "rates": {"about": "By transition-state theory, at kT/h over the highest in free energy of the top and the two sides, with no tunnelling, diffusion or count of equivalent paths. Where two fragments meet, a constant is per site, and is to be multiplied by both coverages. The adsorbate's atoms vibrate harmonically on a rigid slab, with imaginary modes and those under 50 cm⁻¹ raised to that, which understates the entropy of what is loosely bound.", "°C": [200, 300, 400], "forward": {"rev-vdW-DF2_zero_point_change_to_the_top_eV": -0.04, "rev-vdW-DF2_prefactor_over_the_top_at_300_°C_per_s": "2.3e+13", "log10_rate_constant_per_s": {"rev-vdW-DF2": [-6.5, -3.0, -0.6], "r²SCAN+rVV10": [-8.3, -4.5, -1.8], "optB88-vdW": [-6.3, -2.8, -0.4], "RPBE": [-6.3, -2.8, -0.4], "range": [2.0, 1.7, 1.4], "range_without_RPBE": [2.0, 1.7, 1.4]}}, "backward": {"rev-vdW-DF2_zero_point_change_to_the_top_eV": -0.14, "rev-vdW-DF2_prefactor_over_the_top_at_300_°C_per_s": "1.5e+15", "log10_rate_constant_per_s": {"rev-vdW-DF2": [-6.4, -2.5, 0.2], "r²SCAN+rVV10": [-9.2, -4.8, -1.7], "optB88-vdW": [-5.8, -2.0, 0.7], "RPBE": [-3.1, 0.2, 2.5], "range": [6.1, 5.0, 4.2], "range_without_RPBE": [3.4, 2.8, 2.4]}}}, "in_rev-vdW-DF2": {"apart": {"Al(N(CH3)2)3*": "Al to 3 Al; N to 1 Al (×2)", "Ni(tmeda)Cl2*": "Ni to 4 Al; N to 1 Al; Cl to 1 Al (×2)", "Al(N(CH3)2)3Cl*": "Al to 1 Al; N to 1 Al (×3)", "Ni(tmeda)Cl*": "Ni to 4 Al; N to 1 Al; Cl to 1 Al"}, "along_the_path": {"before": {"eV_against_the_top_on_the_structures_mesh": -0.88, "parting_Ni29–Cl55_Å": 2.41, "forming_Al1–Cl55_Å": 3.85, "bonded": "Al to 3 Al; N to 1 Al (×2); Ni to 4 Al and 1 Ni; Cl to 1 Al (×2)"}, "top": {"eV_against_the_top_on_the_structures_mesh": 0.0, "parting_Ni29–Cl55_Å": 3.3, "forming_Al1–Cl55_Å": 2.44, "bonded": "Al to 2 Al; N to 1 Al (×2); Ni to 4 Al and 1 Ni; Cl to 1 Al (×2)"}, "after": {"eV_against_the_top_on_the_structures_mesh": -0.83, "parting_Ni29–Cl55_Å": 4.36, "forming_Al1–Cl55_Å": 2.17, "bonded": "N to 1 Al (×2); Ni to 4 Al and 1 Ni; Cl to 1 Al"}}, "at_the_top": {"bonds_to_the_slab_Å": {"Al1–Al(s)": [3.04, 3.14], "N6–Al(s)": [2.06], "N24–Al(s)": [2.04], "Ni29–Al(s)": [2.35, 2.42, 2.55, 2.58], "Ni29–Ni(s)": [2.72], "Cl54–Al(s)": [2.27], "Cl55–Al(s)": [2.54]}, "own_bonds_Å": {"Al1–N6": 1.98, "C2–N6": 1.49, "N6–C7": 1.48, "Al1–N15": 1.83, "C11–N15": 1.45, "N15–C16": 1.45, "Al1–N24": 2.05, "C20–N24": 1.49, "N24–C25": 1.49, "C30–N34": 1.46, "N34–C35": 1.46, "N34–C39": 1.46, "C39–C42": 1.53, "Ni29–N45": 2.11, "C42–N45": 1.49, "N45–C46": 1.49, "N45–C50": 1.49, "Ni29–Cl54": 2.52, "Al1–Cl55": 2.44}, "bader_charge_e": -2.79, "bader_charges_e": {"Al1": 2.26, "C2": 0.27, "N6": -1.48, "C7": 0.28, "C11": 0.35, "N15": -1.37, "C16": 0.36, "C20": 0.26, "N24": -1.46, "C25": 0.27, "Ni29": -0.8, "C30": 0.33, "N34": -0.95, "C35": 0.33, "C39": 0.34, "C42": 0.29, "N45": -0.92, "C46": 0.28, "C50": 0.29, "Cl54": -0.79, "Cl55": -0.85}, "work_function_eV": {"clean": 3.88, "with_it": 3.3}, "d_band_centre_of_the_bonded_atoms_when_clean_eV": -2.23, "largest_move_of_a_slab_atom_Å": 0.41, "wavenumbers_cm-1": "102i 29 34 48 56 63 65 71 73 76 84 94 100 110 113 124 127 141 147 161 169 180 185 189 200 202 204 210 216 220 229 235 244 247 250 252 254 263 270 284 298 303 315 321 322 333 346 353 359 368 391 443 463 476 476 491 497 515 522 591 780 826 861 867 871 963 968 989 990 997 1017 1028 1039 1058 1062 1064 1067 1070 1075 1078 1079 1086 1116 1120 1131 1134 1137 1147 1160 1183 1187 1195 1215 1238 1248 1257 1286 1321 1368 1373 1379 1386 1390 1394 1397 1397 1406 1408 1411 1416 1419 1421 1422 1424 1425 1426 1427 1429 1432 1434 1436 1437 1441 1443 1443 1445 1445 1451 1454 1464 1470 2714 2766 2812 2813 2821 2828 2843 2867 2876 2879 2882 2894 2900 2907 2939 2940 2952 2959 2963 2966 2971 2977 2984 2989 2996 2999 3000 3009 3014 3016 3027 3027 3037 3075", "structure_Å": "Al1 0.00 0.00 2.70; C2 1.00 2.67 2.98; H3 0.93 2.55 4.08; H4 1.98 2.29 2.65; H5 0.94 3.74 2.74; N6 -0.11 1.94 2.30; C7 -1.36 2.60 2.75; H8 -2.25 2.13 2.31; H9 -1.36 3.66 2.44; H10 -1.45 2.57 3.85; C11 0.93 -1.36 5.07; H12 1.76 -0.96 5.71; H13 0.32 -2.02 5.73; H14 1.40 -1.99 4.30; N15 0.13 -0.30 4.50; C16 -0.52 0.45 5.56; H17 -1.19 1.22 5.17; H18 0.22 0.96 6.22; H19 -1.13 -0.21 6.22; C20 -1.46 -2.40 2.94; H21 -1.44 -2.25 4.03; H22 -2.28 -3.10 2.68; H23 -0.51 -2.85 2.61; N24 -1.68 -1.09 2.25; C25 -2.89 -0.52 2.88; H26 -3.22 0.39 2.36; H27 -2.72 -0.30 3.95; H28 -3.73 -1.25 2.81; Ni29 5.37 -1.34 1.50; C30 4.81 3.72 4.14; H31 3.94 3.24 4.62; H32 4.51 4.04 3.11; H33 5.07 4.62 4.71; N34 5.93 2.80 4.12; C35 7.12 3.43 3.57; H36 7.99 2.76 3.63; H37 7.35 4.35 4.13; H38 6.98 3.71 2.49; C39 5.58 1.57 3.42; H40 5.38 1.76 2.34; H41 4.63 1.21 3.84; C42 6.66 0.50 3.57; H43 7.46 0.64 2.82; H44 7.11 0.59 4.58; N45 6.16 -0.90 3.41; C46 7.34 -1.80 3.55; H47 7.79 -1.67 4.56; H48 7.02 -2.84 3.42; H49 8.08 -1.55 2.78; C50 5.24 -1.21 4.53; H51 5.06 -2.29 4.55; H52 5.69 -0.90 5.48; H53 4.27 -0.71 4.39; Cl54 3.95 -3.23 2.40; Cl55 2.42 -0.28 2.49; Al(s) 0.79 -0.66 -0.17; Al(s) 0.14 1.97 0.25; Al(s) -1.86 -1.34 0.23; Ni(s) 5.10 -1.34 -1.20; Al(s) 6.87 -2.51 -0.01; Al(s) 4.11 -3.08 0.14; Al(s) 6.34 0.25 0.08; Al(s) 3.46 -0.22 0.17"}}, "run_times": ["a search for a fragment's poses with the learned potential PET-MAD (172 atoms): 13,023 s on 16 vCPUs (AMD EPYC 9755).", "a search for a step's saddles with the learned potential PET-MAD (199 atoms): 7,093 s on 16 vCPUs (Intel Xeon 6975P-C).", "rev-vdW-DF2 search for a saddle and its ends in our DFT code, with the learned potential PET-MAD choosing the steps, 2 runs (199 atoms): 1,162 to 2,328 s each on 16 vCPUs (AMD EPYC).", "rev-vdW-DF2 relaxation of a slab in our DFT code (144 atoms): 128 s on 16 vCPUs (Intel Xeon).", "rev-vdW-DF2 single point on a slab in our DFT code, with a search for lower electronic states, 2 runs (144 atoms): 99 to 707 s each on 16 vCPUs (AMD EPYC, Intel Xeon).", "r²SCAN+rVV10 single point on a slab in our DFT code, with a search for lower electronic states, 2 runs (144 to 199 atoms): 319 to 380 s each on 16 vCPUs (AMD EPYC, Intel Xeon).", "optB88-vdW single point on a slab in our DFT code, with a search for lower electronic states, 2 runs (144 to 199 atoms): 102 to 132 s each on 16 vCPUs (AMD EPYC).", "RPBE single point on a slab in our DFT code, with a search for lower electronic states, 2 runs (144 to 199 atoms): 76 to 89 s each on 16 vCPUs (AMD EPYC).", "searches for saddles and their ends with a learned potential, and not DFT (199 atoms): 26 s on one shared H100.", "a run of our DFT code that needed more memory (199 atoms): 251 s on 16 vCPUs (AMD EPYC).", "rev-vdW-DF2 single point on a slab in our DFT code, with a search for lower electronic states (199 atoms): 300 s on 32 vCPUs (AMD EPYC).", "rev-vdW-DF2 force constants of an adsorbate by finite differences in our DFT code, 10 runs (199 atoms): 1,065 to 1,483 s each on 16 vCPUs (AMD EPYC)."]}